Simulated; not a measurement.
{"formula": "MgPt2Au", "space_group": "P4/mmm", "property": "plasma frequency and Fermi velocity", "method": {"name": "r²SCAN", "program": "The DFT code and BoltzTraP2 26.3.1", "known_error": "In our tests on 28 metals, its plasma frequencies missed the measured ones by 13% in the median and were mostly too high, most of all in the magnets Fe and FeSn, at 1.7 and 2.6 times the measured."}, "notes": ["BoltzTraP2 interpolated the bands from 294 irreducible k-points. The sums over the Fermi surface are at 300 K, without spin–orbit coupling. The plasma frequency is Drude's, unscreened. All electrons are taken to have one mean free path λ, which isn't calculated. Correlations that make electrons heavier are left out."], "structure": {"cell": {"a": 3.985, "c": 3.979}, "sites": [["Mg", "1a", 0, 0, 0], ["Pt", "2e", 0, 0.5, 0.5], ["Au", "1c", 0.5, 0.5, 0]], "relaxed_in": "r²SCAN", "starting_structure": "a calculated one from the Alexandria database"}, "values": {"plasma_frequency_eV": 5.57, "rms_fermi_velocity_1e5_m_per_s": 5.71, "resistivity_times_mean_free_path_1e-16_ohm_m2": 10.2, "lowest_plasma_frequency_eV": 5.33, "highest_plasma_frequency_eV": 5.69, "resistivity_times_mean_free_path_along_best_axis_1e-16_ohm_m2": 10.0, "resistivity_times_mean_free_path_along_worst_axis_1e-16_ohm_m2": 10.7}, "ground_state": {"method": "r²SCAN", "program": "dft", "energy_above_hull_meV_per_atom": 24, "magnetic_order": "none"}, "notes_on_the_results": {"notes": ["The plasma frequency is 5.69 eV in the ab plane and 5.33 along c, with a root mean square of 5.57. On their own k-mesh, these sums have 0.58 states per eV and atom at the Fermi level.", "The resistivity times λ is 10.0 × 10⁻¹⁶ Ω m² in the ab plane and 10.7 along c, with a harmonic mean of 10.2."]}, "run_times": {"this_property": ["r²SCAN single point with band energies, 3 runs (4 atoms, 686 k-points): from 9 s (bands at 115 k-points) to 14 s (bands at 320 k-points) on 4 vCPUs (AMD EPYC), summing to 33 s.", "BoltzTraP2, band interpolation and Boltzmann transport, 2 runs (4 atoms, 7 bands): 11 s (115 irreducible k-points) and 12 s (294 irreducible k-points) on 4 vCPUs (AMD EPYC).", "Together these used 3.7 vCPU-minutes."]}}